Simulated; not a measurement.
{"formula": "CuP2O6", "space_group": "C2/c", "property": "relaxed structure and formation energy", "method": {"name": "r²SCAN+U (U = 3 eV on Cu)", "program": "dft", "known_error": "On oxides, oxysalts and halides of mono- and divalent Cu in our tests, each left out of the fit of its elements' energies, it missed measured formation enthalpies by 0.02 eV per atom on average. Its competing phases and elements may have used any of our builds. Put on one zero, their energies agreed within 0.13 meV per atom in nine of ten, but about one magnetic run in fifty ended in another state."}, "notes": ["The hull is built from a list of measured and predicted phases of these elements, in the same method. Most of those were relaxed by a learned potential and then loosely by DFT, which in a few left the potential's cell as it was.", "The energies of the metals with a U, and of O₂, F₂ and Cl₂, each have a shift that is fitted to measured formation enthalpies.", "A label such as O1 counts that element's sites, in the structure's order.", "A crystal with this formula and space group has been made, but this one began from another, predicted structure, and needn't have the same arrangement of atoms.", "The formation energy is relative to Cu's fitted energy, black P (measured enthalpies usually start from red P or else from white P, which lies higher) and O₂'s fitted energy.", "The relaxed crystal is itself among the listed phases, one from the Materials Project.", "In our tests on ten oxides and oxychlorides of divalent Cu, the gap in r²SCAN with a U missed measured ones by 0.4 eV on average, and was from 1.0 too narrow to 0.4 too wide.", "r²SCAN+U can choose the wrong magnetic order, or give one to a crystal that really has none."], "caution": "Some of these results are doubtful; see the notes after them.", "values": {"formation_energy_eV_per_atom": -2.071, "energy_above_hull_meV_per_atom": 10, "band_gap_eV": 2.32, "gap_is_direct": false, "least_direct_gap_eV": 2.48, "density_g_per_cm3": 3.61, "volume_Å3_per_atom": 11.31, "magnetic_order": "antiferromagnetic", "kind_of_order_is_decided_in_this_method": true, "net_moment_μB_per_formula_unit": 0.0, "dimensions_of_bonding": 3, "is_polar": false, "nearest_neighbours_Å": {"P–O": 1.48, "Cu–O": 1.93}, "neighbours": {"Cu": "6 O (2 at 1.93, 2 at 2.07 and 2 at 2.25 Å) [CuO₆ octahedron, uneven bonds, angles 82 to 103°]", "P": "4 O at 1.48 to 1.60 Å", "O1": "1 P at 1.51 Å and 2 Cu at 1.93 and 2.25 Å", "O2": "1 P at 1.48 Å and 1 Cu at 2.07 Å (P–O–Cu 145°)", "O3": "2 P at 1.59 and 1.60 Å (138° apart)"}, "shortest_distances_of_other_pairs_Å": {"Cu–Cu": 3.16}, "lowest_mixture_of_other_formulas": [{"formula": "CuP4O11", "space_group": "P-1", "share_of_atoms": 0.593, "formation_energy_eV_per_atom": -2.146, "structure_is_from": "the Materials Project"}, {"formula": "Cu2P2O7", "space_group": "C2/c", "share_of_atoms": 0.407, "formation_energy_eV_per_atom": -1.918, "structure_is_from": "the Materials Project"}], "energy_above_that_mixture_meV_per_atom": -17}, "structure": {"cell": {"a": 9.913, "b": 8.856, "c": 4.957, "beta": 110.64}, "sites": [["Cu", "4e", 0, 0.1107, 0.25], ["P", "8f", 0.2143, 0.407, 0.2423], ["O", "8f", 0.1231, 0.08, 0.6462], ["O", "8f", 0.1483, 0.2556, 0.1827], ["O", "8f", 0.1527, 0.4928, 0.4584]], "relaxed_in": "r²SCAN+U (U = 3 eV on Cu)", "before_relaxation": {"source": "a calculated one from the Materials Project", "space_group": "C2/c", "cell": {"a": 10.123, "b": 9.194, "c": 4.946, "beta": 110.98}, "sites": [["Cu", "4e", 0, 0.1266, 0.25], ["P", "8f", 0.2121, 0.4086, 0.2559], ["O", "8f", 0.1269, 0.0829, 0.635], ["O", "8f", 0.1397, 0.2664, 0.165], ["O", "8f", 0.1544, 0.4782, 0.4913]]}}, "notes_on_the_results": {"notes": ["DFT reaches this structure both by itself and after a learned potential has taken the relaxation's first steps. No distortion of lower symmetry was looked for, except any that an order of spins or orbitals brings, so the crystal may be unstable against one.", "The lowest orders that were compared lie within 1 meV per magnetic atom of each other, so in this method the crystal would order only below about 10 K, if at all, unless other pairs of spins couple more strongly.", "Through its 6 O, Cu shares edges with 2 Cu, and corners with 6 P. Through its 4 O, P shares corners with 3 Cu and 2 P (P–O–P 138°).", "The crystal lies 10 meV per atom above another structure of this formula, a measured one (COD 1007060) in space group C2/c too but with its atoms arranged differently. That structure has a formation energy of −2.081 eV per atom and 11.9 Å³ per atom, and is listed with 36 atoms in its primitive cell. On its own mesh of k-points, that structure's gap is 2.9 eV in r²SCAN+U (a full calculation may find another magnetic order, and a gap that differs by about 1 eV).", "Occupations of the d shells' natural orbitals, out of 1 for each spin, with U = 3 eV on Cu: Cu, majority 1.00 × 3, 0.99 × 2 and minority 1.00 × 3, 0.99, 0.22.", "The electrons with a U may settle in several states, and this is the lowest that a search found in this cell.", "The band gap is indirect, from the zone-boundary point k = (1, 0, 0) to Γ. The least direct gap lies at the zone-boundary point k = (1, 0, 0). Here k is in the reciprocal axes of the conventional cell."]}, "run_times": {"relaxation_and_ground_state": ["The learned potential PET-MAD, first guess at the structure, which DFT may not use (18 atoms): 18 s on 4 vCPUs (AMD EPYC).", "r²SCAN+U single point, 12 runs (18 atoms): from 8 s (48 k-points, light settings) to 19 s (48 k-points, spin-polarised) on 4 vCPUs (AMD EPYC), summing to 3.1 min.", "r²SCAN+U single point, 10 runs (spin-polarised): from 10 s (36 atoms, 24 k-points, light settings) to 27 s (18 atoms, 196 k-points) on 16 vCPUs (AMD EPYC), summing to 2.5 min.", "r²SCAN+U search for the lowest filling of the orbitals, 3 runs (18 atoms, 12 k-points, spin-polarised, light settings): 17 to 48 s each on 4 vCPUs (AMD EPYC), summing to 1.9 min.", "r²SCAN+U relaxation, 2 runs (18 atoms, spin-polarised, 8 steps): 9 s (30 k-points) and 16 s (48 k-points) on 16 vCPUs (AMD EPYC).", "r²SCAN+U single point with band energies, 2 runs (18 atoms, 196 k-points, spin-polarised): 27 s (bands at 51 k-points) and 37 s (bands at 106 k-points) on 16 vCPUs (AMD EPYC).", "Together these used 85 vCPU-minutes."]}}